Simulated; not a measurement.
{"formula": "V7S12", "space_group": "C2/m", "property": "electric field gradients and quadrupole couplings", "method": {"name": "r²SCAN+rVV10", "program": "dft", "known_error": "In our tests on 74 crystals, none a known magnet or with a U, 83 quadrupole couplings lay typically 10% from the measured ones, but small ones can be far off, and in four salts with nearly degenerate d orbitals Fe's Mössbauer splittings were mostly 1.6 to 3 times too large."}, "notes": ["The gradients are for atoms at rest. Vzz is the tensor's principal value of largest size. A coupling is the size of eQVzz/h, for the isotope's tabulated quadrupole moment Q (Stone, IAEA, INDC(NDS)-0833, 2021). A site's number counts its element's sites in the structure's order.", "The gradients are those of the magnetic state, whose order, uneven filling of the orbitals or slight distortion can give a site a gradient or an asymmetry that the structure's symmetry forbids. Where it makes a site's atoms differ, the largest is given. An NQR line leaves out the hyperfine field of that order, which would split it.", "The remaining notes are on the crystal's structure and ground state.", "Without a U, r²SCAN+rVV10 can turn an insulating sulfide or selenide with moments into a metal, as r²SCAN did GaV₄S₈ in our tests, though most such metals had no gap in HSE06 either.", "r²SCAN+rVV10 can give a metal moments that are too large, or that the real one lacks, and can choose the wrong order.", "r²SCAN's large moments on V made several metals' volumes over 5% too large in our tests."], "caution": "Some of these results are doubtful; see the notes after them.", "values": {"sites": {"V1": {"Vzz_1e21_V_per_m2": 2.03, "asymmetry": 0.39, "Vzz_axis": "at 50° to its shortest bond (to S)", "isotope": "51V", "quadrupole_coupling_size_MHz": 2.55, "highest_NQR_line_MHz": 0.538}, "V2": {"Vzz_1e21_V_per_m2": -4.89, "asymmetry": 0.37, "Vzz_axis": "at 51° to its shortest bond (to S)", "isotope": "51V", "quadrupole_coupling_size_MHz": 6.15, "highest_NQR_line_MHz": 1.3}, "V3": {"Vzz_1e21_V_per_m2": -3.79, "asymmetry": 0.3, "Vzz_axis": "at 50° to its shortest bond (to S)", "isotope": "51V", "quadrupole_coupling_size_MHz": 4.76, "highest_NQR_line_MHz": 1.01}, "S1": {"Vzz_1e21_V_per_m2": -4.55, "asymmetry": 0.07, "isotope": "33S", "quadrupole_coupling_size_MHz": 7.63, "highest_NQR_line_MHz": 3.82}, "S2": {"Vzz_1e21_V_per_m2": 1.71, "asymmetry": 0.7, "isotope": "33S", "quadrupole_coupling_size_MHz": 2.86, "highest_NQR_line_MHz": 1.54}, "S3": {"Vzz_1e21_V_per_m2": 1.82, "asymmetry": 0.59, "isotope": "33S", "quadrupole_coupling_size_MHz": 3.06, "highest_NQR_line_MHz": 1.61}, "S4": {"Vzz_1e21_V_per_m2": -4.4, "asymmetry": 0.19, "isotope": "33S", "quadrupole_coupling_size_MHz": 7.38, "highest_NQR_line_MHz": 3.71}}}, "structure": {"cell": {"a": 5.541, "b": 9.579, "c": 12.07, "beta": 98.89}, "sites": [["V", "2a", 0, 0, 0], ["V", "4i", 0.0817, 0, 0.2514], ["V", "8j", 0.0864, 0.3325, 0.2507], ["S", "4i", 0.2086, 0, 0.6271], ["S", "4i", 0.2899, 0, 0.8728], ["S", "8j", 0.2087, 0.166, 0.128], ["S", "8j", 0.209, 0.3348, 0.6277]], "relaxed_in": "r²SCAN+rVV10", "starting_structure": "a guess, made by putting other elements into another crystal's structure, and relaxing or resizing it with learned potentials"}, "ground_state": {"method": "r²SCAN+rVV10", "program": "dft", "energy_above_hull_meV_per_atom": 33, "magnetic_order": "antiferromagnetic"}, "notes_on_the_results": {"notes": ["By Löwdin's projections, V1's d orbitals hold 3.78 electrons, and dxy + dx²−y² − (dxz + dyz)/2 − dz² is +0.18, with z along the axis of Vzz; V2's d orbitals hold 3.88 electrons, and dxy + dx²−y² − (dxz + dyz)/2 − dz² is −0.13, with z along the axis of Vzz; V3's d orbitals hold 3.87 electrons, and dxy + dx²−y² − (dxz + dyz)/2 − dz² is −0.04, with z along the axis of Vzz. These counts move charge from anions to cations, so they compare only between sites with like neighbours, and to about 0.03 electron. A positive imbalance makes Vzz more positive, but uneven p orbitals, which aren't counted, often outweigh it.", "At S1, S2, S3 and S4, a coarser mesh of k-points may change the gradient by up to a quarter, or by 0.04 × 10²¹ V/m² where it is small."]}, "run_times": {"this_property": ["r²SCAN+rVV10 single point with electric field gradients, 2 runs (38 atoms, spin-polarised): 1.7 min (96 k-points) and 2.6 min (200 k-points) on 16 vCPUs (AMD EPYC).", "r²SCAN+rVV10 single point (38 atoms, 168 k-points, spin-polarised): 3.0 min on 16 vCPUs (AMD EPYC).", "Together these used 2.0 vCPU-hours."]}}